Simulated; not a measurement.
{"formula": "K6FeS4", "space_group": "P6_3mc", "property": "electric field gradients and quadrupole couplings", "method": {"name": "r²SCAN+rVV10", "program": "dft", "known_error": "In our tests on 74 crystals, none a known magnet or with a U, 83 quadrupole couplings lay typically 10% from the measured ones, but small ones can be far off, and in four salts with nearly degenerate d orbitals Fe's Mössbauer splittings were mostly 1.6 to 3 times too large."}, "notes": ["The gradients are for atoms at rest. Vzz is the tensor's principal value of largest size. A coupling is the size of eQVzz/h, for the isotope's tabulated quadrupole moment Q (Stone, IAEA, INDC(NDS)-0833, 2021). A site's number counts its element's sites in the structure's order.", "The remaining notes are on the crystal's structure and ground state.", "Without a U, the gap in r²SCAN+rVV10 of a compound with moments on an open d shell can be several times too narrow.", "r²SCAN+rVV10 can choose the wrong magnetic order, or give one to a crystal that really has none.", "r²SCAN puts the magnetic metals Cr, Fe and Co too low in energy beside many of their compounds, so this crystal's energy above the hull may be too high."], "caution": "The crystal's structure or ground state is in some doubt; see the notes after the results.", "structure": {"cell": {"a": 9.743, "c": 7.571}, "sites": [["K", "6c", 0.1468, 0.8532, 0], ["K", "6c", 0.4719, 0.5281, 0.3205], ["Fe", "2b", "1/3", "2/3", 0.7035], ["S", "2b", "1/3", "2/3", 0.022], ["S", "6c", 0.1981, 0.8019, 0.607]], "relaxed_in": "r²SCAN+rVV10", "starting_structure": "a guess, made by putting other elements into another crystal's structure, and relaxing or resizing it with learned potentials"}, "values": {"sites": {"K1": {"Vzz_1e21_V_per_m2": 2.09, "asymmetry": 0.69, "isotope": "39K", "quadrupole_coupling_size_MHz": 3.05, "highest_NQR_line_MHz": 1.64}, "K2": {"Vzz_1e21_V_per_m2": -2.24, "asymmetry": 0.23, "isotope": "39K", "quadrupole_coupling_size_MHz": 3.27, "highest_NQR_line_MHz": 1.65}, "Fe": {"Vzz_1e21_V_per_m2": 16.8, "asymmetry": 0.03}, "S1": {"Vzz_1e21_V_per_m2": 2.89, "asymmetry": 0.39, "isotope": "33S", "quadrupole_coupling_size_MHz": 4.85, "highest_NQR_line_MHz": 2.49}, "S2": {"Vzz_1e21_V_per_m2": 3.75, "asymmetry": 0.33, "isotope": "33S", "quadrupole_coupling_size_MHz": 6.29, "highest_NQR_line_MHz": 3.2}}}, "ground_state": {"method": "r²SCAN+rVV10", "program": "dft", "energy_above_hull_meV_per_atom": 26, "magnetic_order": "antiferromagnetic", "kind_of_order_is_decided_in_this_method": false}, "notes_on_the_results": {"notes": ["The gradients are those of the magnetic state, whose order, uneven filling of the orbitals or slight distortion can give a site a gradient or an asymmetry that the structure's symmetry forbids. Where it makes a site's atoms differ, the largest is given. Vzz runs from +2.00 to +2.09 at K1 and from −2.24 to −2.06 at K2. An NQR line leaves out the hyperfine field of that order, which would split it.", "The remaining notes are on the crystal's structure and ground state.", "A distortion to a lower symmetry strains the crystal by up to 0.3% and shifts atoms by up to 0.05 Å, which is averaged out in the structure that is given."]}, "run_times": {"this_property": ["r²SCAN+rVV10 single point with electric field gradients (44 atoms, 40 k-points, spin-polarised): 4.8 min on 16 vCPUs (Intel Xeon)."]}}